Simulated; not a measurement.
{"material": "amorphous Ta₅₀Ti₄₂Nb₈ oxide", "nominal_atomic_percent": {"Nb": 2.43, "O": 69.6, "Ta": 15.2, "Ti": 12.77}, "how_its_cells_were_made": "The learned potential PET-MAD-S 1.6 cooled 6 melts of about 102 atoms (starting temperature 3800 to 4300 K) at 84 to 95 K/ps, with its pressure corrected to DFT's, to 45% of their starting temperature, and then to 300 K in a few ps. VASP, in r²SCAN+rVV10 without spin, then relaxed each glass's atoms and volume at 0 K. Springs kept the hot anions from pairing. So fast a quench leaves more disorder than a real glass has, and the composition may really crystallise or unmix.", "cell": "Number 6 of 6. One cell's values scatter about the glass's.", "atoms_in_the_cell": {"Nb": 3, "O": 71, "Ta": 15, "Ti": 13}, "structure": {"method": "A learned potential's quench, last relaxed in r²SCAN+rVV10 by our DFT code.", "cubic_cell_side_angstrom": 10.927, "positions_angstrom": {"Nb": [[10.47, 9.34, 0.92], [0.32, 6.78, 3.39], [7.29, 1.31, 9.26]], "O": [[6.42, 3.57, 3.39], [2.63, 3.75, 4.88], [5.97, 4.17, 0.6], [5.27, 10.48, 0.58], [6.67, 2.76, 7.85], [4.7, 5.43, 4.04], [9.12, 6.76, 6.79], [4.92, 3.31, 6.08], [2.22, 0.24, 6.42], [0.53, 5.61, 5.23], [6.51, 9.26, 2.23], [1.54, 0.87, 3.99], [1.38, 6.3, 9.74], [2.2, 6.56, 3.22], [0.68, 1.0, 8.72], [8.67, 4.5, 7.67], [7.01, 5.51, 9.73], [9.56, 5.79, 0.05], [2.38, 0.02, 0.29], [9.83, 5.52, 3.25], [3.26, 8.2, 0.33], [3.48, 3.99, 2.51], [3.99, 2.16, 0.63], [6.48, 7.93, 7.72], [9.94, 0.02, 4.55], [7.38, 6.0, 4.51], [7.59, 10.29, 10.05], [3.25, 6.13, 6.42], [6.65, 1.0, 2.29], [4.9, 7.46, 2.51], [0.74, 9.96, 2.21], [10.54, 3.56, 9.56], [5.82, 10.32, 4.64], [0.52, 4.65, 7.47], [9.15, 10.64, 1.86], [8.41, 3.64, 1.9], [10.3, 10.68, 10.49], [2.66, 3.38, 7.44], [5.59, 7.61, 5.12], [4.86, 0.81, 6.81], [0.71, 8.72, 10.35], [7.53, 1.59, 5.61], [4.15, 8.88, 6.72], [4.1, 6.86, 8.96], [3.21, 1.33, 8.72], [8.05, 9.74, 6.43], [6.71, 10.83, 8.01], [2.01, 3.51, 10.03], [5.45, 1.7, 9.49], [10.86, 8.18, 4.53], [8.23, 8.55, 4.11], [4.31, 9.99, 9.22], [8.85, 1.67, 8.18], [4.44, 1.69, 3.68], [7.46, 6.4, 2.07], [5.91, 7.4, 0.05], [8.96, 3.9, 5.24], [8.22, 7.5, 9.31], [1.03, 4.71, 1.22], [8.6, 8.52, 0.7], [6.12, 5.62, 7.1], [1.48, 2.0, 1.68], [2.01, 9.21, 8.38], [4.63, 4.15, 9.01], [9.63, 9.21, 8.44], [10.88, 7.56, 1.75], [3.75, 5.53, 0.61], [0.15, 2.29, 6.52], [3.62, 10.23, 2.62], [7.63, 1.59, 0.18], [10.87, 10.11, 6.66]], "Ta": [[3.94, 0.56, 10.47], [8.21, 4.6, 3.59], [5.06, 5.54, 10.19], [7.77, 9.19, 8.34], [4.47, 3.52, 4.27], [4.51, 2.64, 7.86], [4.87, 7.06, 6.76], [0.58, 0.71, 5.6], [2.48, 3.34, 0.99], [6.75, 7.59, 3.6], [0.96, 2.85, 8.46], [7.99, 6.74, 0.22], [3.56, 10.42, 7.52], [0.29, 10.07, 8.88], [7.51, 10.56, 1.12]], "Ti": [[5.17, 0.14, 3.13], [7.65, 6.11, 7.98], [6.61, 0.16, 6.07], [9.99, 5.25, 6.39], [8.22, 2.8, 6.89], [2.02, 0.26, 2.31], [9.58, 9.39, 5.26], [4.88, 8.6, 1.02], [3.75, 5.93, 2.58], [2.44, 7.75, 9.69], [6.81, 2.93, 1.55], [2.02, 4.81, 6.16], [0.3, 5.02, 10.55]]}}, "density": {"method": "The volume that VASP's r²SCAN+rVV10 gave after the learned potential's quench.", "known_error": "It was 4% from the measured density (root mean square) in 45 oxide glasses and dense films.", "g_per_cm3": 6.05}, "thermal_conductivity": {"method": "Calculated by the harmonic theory of Allen and Feldman, in r²SCAN+rVV10 without spin, by our plane-wave PAW DFT code. That relaxed the cell's atoms again at its volume, to 0.003 eV/Å, and found its force constants by perturbation theory, at 500 eV and Γ. They were interpolated to 4×4×4 wavevectors, with the long-ranged forces of the Born charges. A mode's diffusivity sums its couplings to the others by the heat flux, and we gave that sum's delta function a Gaussian's standard deviation of 1.1 meV, which is four spacings of the lower half of the modes. The modes have Bose–Einstein statistics, and the structure is frozen at every temperature. Anharmonicity, the long free paths of sound waves, any electrons' heat and a film's interfaces are left out.", "known_error": "It usually reads low, and it failed its check on films. For about 55 bulk oxide glasses at room temperature, it gave a median 0.8 of the measured value, and 0.65 to 1.1 for eight in ten. About a quarter of those were measured as diffusivities, which we multiplied by our own heat capacities. For 19 oxide and nitride films the median was 0.8 too, but that range was 0.5 to 1.6, and it predicted the changes between one laboratory's films no better than assuming none. In–Zn and In–Ga–Zn oxides read 0.45 to 0.75, and no oxide of Hf or Zr could be checked. Other temperatures are nearly unchecked, and the cold values can be much lower still, as Si₃N₄'s was at 100 K.", "cautions": ["Some of these results are doubtful; see the notes after them."], "at_300_k_w_per_m_k": 0.836, "along_x_y_and_z_at_300_k_w_per_m_k": [0.847, 0.806, 0.853], "by_temperature_w_per_m_k": {"100 K": 0.398, "150 K": 0.56, "200 K": 0.68, "250 K": 0.769, "300 K": 0.836, "400 K": 0.923, "500 K": 0.975, "600 K": 1.01}, "notes_on_the_results": {"cautions": ["In this cell, some interpolated modes away from Γ are imaginary, and are left out."]}}, "dielectric_response": {"method": "Perturbation theory in r²SCAN+rVV10 by our DFT code, on a shifted 2×2×2 mesh, with the ions' part from the harmonic modes at Γ. One soft mode can dominate that part in a cell.", "known_error": "These weren't themselves checked against measurements. In 356 oxide cells both constants were a median 2% above those of a method in VASP, whose static constant erred by about 25% against measured oxides. That one was 1.6 to 1.8 times too high for five of nine films with much La or Zr, and only 0.4 to 0.6 of the four highest measured constants, those of Nb₂O₅, SrTa₂O₆, LaLuO₃ and a bismuth borate.", "electronic_dielectric_constant": 4.83, "static_dielectric_constant": 26.4, "mean_born_charges_e": {"Nb": 6.26, "O": -2.56, "Ta": 6.51, "Ti": 5.03}}, "run_times": ["r²SCAN+rVV10 relaxation, perturbation theory with a field and Allen–Feldman sums in our DFT code (102 atoms): 595 s on 16 vCPUs (AMD EPYC)."]}